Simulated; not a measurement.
{"formula": "TaMn2Pt9", "space_group": "P4/mmm", "property": "Bader charges", "method": {"name": "r²SCAN, with Bader's analysis of the density", "program": "our DFT code", "known_error": "In our tests on over 100 crystals, our DFT code's and VASP's mean charges of an element differed by 0.01 e in the median, and by about 0.3 e at most, in perchlorates, where our DFT code's match a calculation with all the electrons."}, "notes": ["Sites are numbered by element in the order of the structure's list, and are given only where an element's atoms differ by 0.05 e or more.", "A Bader charge is not an oxidation state: in a salt it's usually smaller, and in an alloy it also counts how the atoms share the space.", "Our own script averages the atoms' charges, and gives any maximum of the density on a bond between two like atoms of a non-metal or metalloid to those atoms.", "Electrons between the atoms, as in an electride, count as an atom's unless the density has a maximum there.", "The values leave out spin–orbit coupling.", "The remaining notes are on the crystal's structure and ground state.", "r²SCAN can give a metal moments that are too large, or that the real one lacks, and can choose the wrong order."], "caution": "The crystal's structure or ground state is in some doubt; see the notes after the results.", "values": {"mean_charges_e": {"Ta": 1.88, "Mn": 1.11, "Pt": -0.46}, "charges_of_unlike_sites_e": {"Pt1": -0.56, "Pt2": -0.4, "Pt3": -0.4, "Pt4": -0.49}, "mean_basin_volumes_Å3": {"Ta": 11.4, "Mn": 9.8, "Pt": 16.8}}, "structure": {"cell": {"a": 3.936, "c": 11.784}, "sites": [["Ta", "1a", 0, 0, 0], ["Mn", "2g", 0, 0, 0.3386], ["Pt", "1c", 0.5, 0.5, 0], ["Pt", "2e", 0, 0.5, 0.5], ["Pt", "2h", 0.5, 0.5, 0.3326], ["Pt", "4i", 0, 0.5, 0.1648]], "relaxed_in": "r²SCAN", "starting_structure": "a calculated one from the Alexandria database"}, "ground_state": {"method": "r²SCAN", "program": "our DFT code", "energy_above_hull_meV_per_atom": 16, "magnetic_order": "ferromagnetic", "kind_of_order_is_decided_in_this_method": false}, "notes_on_the_results": {"notes": ["The remaining notes are on the crystal's structure and ground state.", "The magnetic order is undecided, since the lowest states are too close to rank with confidence."]}, "run_times": {"this_property": ["Our DFT code, r²SCAN single point with Bader charges (12 atoms, 648 k-points, spin-polarised): 40 s on 16 vCPUs (AMD EPYC)."]}}